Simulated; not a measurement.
{"formula": "Ca2Pt2Ag", "space_group": "Immm", "property": "electric field gradients and quadrupole couplings", "method": {"name": "r²SCAN", "program": "dft", "known_error": "These runs use's own PAW data, which differ from the ground state's."}, "notes": ["The gradients are for atoms at rest. Vzz is the tensor's principal value of largest size. A coupling is the size of eQVzz/h, for the isotope's tabulated quadrupole moment Q (Stone, IAEA, INDC(NDS)-0833, 2021).", "Spin–orbit coupling is left out, which can move the gradients at and beside Pt. In our tests it moved some heavy elements' by next to nothing, and Bi's in Bi₂Se₃ by over half.", "We haven't compared a gradient at Pt with measurement, so the known error doesn't cover it."], "caution": "Some of these results are doubtful; see the notes after them.", "values": {"sites": {"Ca": {"Vzz_1e21_V_per_m2": -2.47, "asymmetry": 0.83, "isotope": "43Ca", "quadrupole_coupling_size_MHz": 2.44, "highest_NQR_line_MHz": 0.485}, "Pt": {"Vzz_1e21_V_per_m2": 29.8, "asymmetry": 0.98}, "Ag": {"Vzz_1e21_V_per_m2": 13.2, "asymmetry": 0.79}}}, "structure": {"cell": {"a": 4.488, "b": 5.72, "c": 8.403}, "sites": [["Ca", "4i", 0, 0, 0.2989], ["Pt", "4g", 0, 0.271, 0], ["Ag", "2b", 0, 0.5, 0.5]], "relaxed_in": "r²SCAN", "starting_structure": "a calculated one, made by putting other elements into a structure from the Materials Project or the Crystallography Open Database and relaxing it with the learned potential PET-OMat"}, "ground_state": {"method": "r²SCAN", "program": "dft", "energy_above_hull_meV_per_atom": 0, "magnetic_order": "none"}, "notes_on_the_results": {"notes": ["By Löwdin's projections in the DFT code, Pt's d orbitals hold 9.20 electrons, and dxy + dx²−y² − (dxz + dyz)/2 − dz² is −0.09, with z along the axis of Vzz. These counts move charge from anions to cations, so they compare only between sites with like neighbours, and to about 0.03 electron. A positive imbalance makes Vzz more positive, but uneven p orbitals, which aren't counted, often outweigh it.", "The gradient at Pt is what is left of large parts that cancel.", "At Ca and Ag, a coarser mesh of k-points may change the gradient by up to a quarter, or by 0.04 × 10²¹ V/m² where it is small.", "Where the asymmetry is near 1, Vzz's sign and axis say little."]}, "run_times": {"this_property": ["r²SCAN single point with electric field gradients (5 atoms, 3,888 k-points): 79 s on 4 vCPUs (Intel Xeon).", "r²SCAN single point with electric field gradients on a coarser k-mesh as a check (5 atoms, 1,728 k-points): 42 s on 4 vCPUs (Intel Xeon).", "r²SCAN single point (5 atoms, 864 k-points): 18 s on 4 vCPUs (AMD EPYC).", "Together these used 9.3 vCPU-minutes."]}}